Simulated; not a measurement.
{"formula": "C12H34B12N4", "space_group": "P-1", "property": "effective masses", "method": {"name": "r²SCAN+rVV10 without spin–orbit coupling or phonons, as the bare bands' conductivity masses, averaged over each edge's carriers at 300 K", "program": "The DFT code and BoltzTraP2 26.3.1"}, "notes": ["A carrier's mass is the harmonic mean over directions.", "The distance to the next band is the least at one k-point, among the states within 0.1 eV of the edge.", "Coordinates of k are in the reciprocal axes of the conventional cell.", "The remaining notes are on the crystal's structure and ground state.", "In a crystal of molecules, the gap in r²SCAN+rVV10 was typically 35 to 45% narrower than by G₀W₀ in our tests."], "caution": "Some of these results are doubtful; see the notes after them.", "structure": {"cell": {"a": 8.118, "b": 8.275, "c": 8.704, "alpha": 69.33, "beta": 83.43, "gamma": 68.15}, "sites": [["C", "2i", 0.0814, 0.2289, 0.0711], ["C", "2i", 0.0778, 0.204, 0.7947], ["C", "2i", 0.145, 0.1078, 0.5483], ["C", "2i", 0.2334, 0.2688, 0.1173], ["C", "2i", 0.2637, 0.9607, 0.9761], ["C", "2i", 0.2807, 0.9271, 0.832], ["H", "2i", 0.0231, 0.6633, 0.2626], ["H", "2i", 0.032, 0.6457, 0.9829], ["H", "2i", 0.021, 0.2207, 0.5002], ["H", "2i", 0.0348, 0.1411, 0.1786], ["H", "2i", 0.1458, -0.0199, 0.5382], ["H", "2i", 0.1612, 0.4694, 0.4782], ["H", "2i", 0.188, 0.3446, 0.2037], ["H", "2i", 0.2152, 0.8392, 0.3407], ["H", "2i", 0.2225, 0.6425, 0.7091], ["H", "2i", 0.2574, 0.1402, 0.4829], ["H", "2i", 0.2855, 0.3504, 0.0092], ["H", "2i", 0.3301, 0.8771, 0.0933], ["H", "2i", 0.3412, 0.1401, 0.1776], ["H", "2i", 0.3634, 0.809, 0.7983], ["H", "2i", 0.3894, 0.5481, 0.1769], ["H", "2i", 0.4093, 0.229, 0.7746], ["H", "2i", 0.508, 0.1716, 0.4477], ["B", "2i", 0.3021, 0.4822, 0.4865], ["B", "2i", 0.3333, 0.6976, 0.4072], ["B", "2i", 0.3384, 0.5834, 0.6227], ["B", "2i", 0.4353, 0.5278, 0.3109], ["B", "2i", 0.4453, 0.3424, 0.6607], ["B", "2i", 0.5047, 0.3083, 0.4684], ["N", "2i", 0.1359, 0.1335, 0.9502], ["N", "2i", 0.1636, 0.0804, 0.721]], "relaxed_in": "r²SCAN+rVV10", "starting_structure": "a measured one from the Crystallography Open Database"}, "values": {"electron_mass_mₑ": 15, "electron_masses_by_direction_mₑ": {"at 8° from [11−1]": 8.5, "at 15° from [1−11]": 18, "at 21° from [011]": 32}, "electron_density_of_states_mass_mₑ": 13, "effective_density_of_conduction_states_at_300_K_per_cm3": 1.2e+21, "conduction_bottom_at": "zone-boundary point k = (0.5, 0.5, 0)", "distance_to_the_next_conduction_band_eV": 0.0, "hole_mass_mₑ": 11, "hole_masses_by_direction_mₑ": {"at 5° from [11−1]": 5.7, "at 19° from [1−11]": 19, "at 12° from [011]": 28}, "hole_density_of_states_mass_mₑ": 11, "effective_density_of_valence_states_at_300_K_per_cm3": 8.9e+20, "valence_top_at": "near k = (0.44, 0.4, 0.33)", "distance_to_the_next_valence_band_eV": 0.0}, "ground_state": {"method": "r²SCAN+rVV10", "program": "dft", "energy_above_hull_meV_per_atom": 226, "magnetic_order": "none"}, "notes_on_the_results": {"notes": ["HSE06 puts the valence top at zone-boundary point k = (0.5, 0.5, 0.5), so the holes' masses may differ from these.", "The remaining notes are on the crystal's structure and ground state.", "Its volume ends 8% smaller than in the measured structure from which it began. The calculation leaves out thermal and zero-point expansion."], "on_the_method": {"known_error": "We have no test on crystals of molecules or on bands as narrow as its electrons' and holes', whose masses depend strongly on the functional, and whose real carriers often hop as small polarons."}}, "run_times": {"this_property": ["r²SCAN+rVV10 single point with band energies, 6 runs (62 atoms, 3×3×3 k-mesh): from 7 s (bands at 1 k-point) to 39 s (bands at 320 k-points) on 16 vCPUs (AMD EPYC), summing to 2.3 min.", "BoltzTraP2, band interpolation and Boltzmann transport (62 atoms, 12 bands, 369 irreducible k-points): 6 s on 4 vCPUs (Intel Xeon).", "Together these used 38 vCPU-minutes."]}}